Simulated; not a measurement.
{"formula": "AgCu5F12", "space_group": "P-1", "property": "electric field gradients and quadrupole couplings", "method": {"name": "r²SCAN+U (U = 3 eV on Cu)", "program": "dft", "known_error": "In our tests on 74 crystals, none a known magnet or with a U, 83 quadrupole couplings lay typically 10% from the measured ones, but small ones can be far off, and in four salts with nearly degenerate d orbitals Fe's Mössbauer splittings were mostly 1.6 to 3 times too large."}, "notes": ["The gradients are for atoms at rest. Vzz is the tensor's principal value of largest size. A coupling is the size of eQVzz/h, for the isotope's tabulated quadrupole moment Q (Stone, IAEA, INDC(NDS)-0833, 2021). A site's number counts its element's sites in the structure's order.", "The gradients are those of the magnetic state, whose order, uneven filling of the orbitals or slight distortion can give a site a gradient or an asymmetry that the structure's symmetry forbids. Where it makes a site's atoms differ, the largest is given. An NQR line leaves out the hyperfine field of that order, which would split it.", "The remaining notes are on the crystal's structure and ground state.", "r²SCAN+U can choose the wrong magnetic order, or give one to a crystal that really has none.", "Where Cu is beyond divalent, the gap and the moments can be false: r²SCAN with a U gave both to LaCuO₃, whose films are paramagnetic metals (Wang et al., arXiv:2504.07369, 2025)."], "caution": "Some of these results are doubtful; see the notes after them.", "values": {"sites": {"Ag": {"Vzz_1e21_V_per_m2": -16.6, "asymmetry": 0.25}, "Cu1": {"Vzz_1e21_V_per_m2": -23.2, "asymmetry": 0.04, "Vzz_axis": "at 89° to its shortest bond (to F)", "isotope": "63Cu", "quadrupole_coupling_size_MHz": 123, "highest_NQR_line_MHz": 61.6}, "Cu2": {"Vzz_1e21_V_per_m2": -23.7, "asymmetry": 0.01, "Vzz_axis": "at 88° to its shortest bond (to F)", "isotope": "63Cu", "quadrupole_coupling_size_MHz": 126, "highest_NQR_line_MHz": 63.1}, "Cu3": {"Vzz_1e21_V_per_m2": -20.7, "asymmetry": 0.13, "Vzz_axis": "at 88° to its shortest bond (to F)", "isotope": "63Cu", "quadrupole_coupling_size_MHz": 110, "highest_NQR_line_MHz": 55.3}, "F1": {"Vzz_1e21_V_per_m2": 10.5, "asymmetry": 0.9}, "F2": {"Vzz_1e21_V_per_m2": 11.5, "asymmetry": 0.66}, "F3": {"Vzz_1e21_V_per_m2": 10.5, "asymmetry": 0.97}, "F4": {"Vzz_1e21_V_per_m2": 10.5, "asymmetry": 0.93}, "F5": {"Vzz_1e21_V_per_m2": 10.6, "asymmetry": 0.89}, "F6": {"Vzz_1e21_V_per_m2": 11.7, "asymmetry": 0.78}}}, "structure": {"cell": {"a": 4.664, "b": 4.577, "c": 10.198, "alpha": 89.58, "beta": 82.39, "gamma": 89.53}, "sites": [["Ag", "1a", 0, 0, 0], ["Cu", "1h", 0.5, 0.5, 0.5], ["Cu", "2i", 0.0014, 1.0007, 0.6598], ["Cu", "2i", 0.4937, 0.4977, 0.1781], ["F", "2i", 0.2145, 0.8062, 0.5105], ["F", "2i", 0.2183, 0.8066, 0.1925], ["F", "2i", 0.2183, 0.7972, 0.8277], ["F", "2i", 0.2833, 0.3055, 0.3294], ["F", "2i", 0.2871, 0.3043, 0.6501], ["F", "2i", 0.306, 0.3271, 0.9803]], "relaxed_in": "r²SCAN+U (U = 3 eV on Cu)", "starting_structure": "a guess, made by putting other elements into another crystal's structure, and relaxing or resizing it with learned potentials"}, "ground_state": {"method": "r²SCAN+U", "program": "dft", "energy_above_hull_meV_per_atom": 9, "magnetic_order": "antiferromagnetic"}, "notes_on_the_results": {"notes": ["By Löwdin's projections, Cu1's d orbitals hold 9.15 electrons, and dxy + dx²−y² − (dxz + dyz)/2 − dz² is −0.78, with z along the axis of Vzz; Cu2's d orbitals hold 9.15 electrons, and dxy + dx²−y² − (dxz + dyz)/2 − dz² is −0.78, with z along the axis of Vzz; Cu3's d orbitals hold 9.15 electrons, and dxy + dx²−y² − (dxz + dyz)/2 − dz² is −0.77, with z along the axis of Vzz. These counts move charge from anions to cations, so they compare only between sites with like neighbours, and to about 0.03 electron. A positive imbalance makes Vzz more positive, but uneven p orbitals, which aren't counted, often outweigh it.", "Where the asymmetry is near 1, Vzz's sign and axis say little.", "The remaining notes are on the crystal's structure and ground state.", "The electrons with a U may settle in several states, and this is the lowest that a search found in this cell.", "The crystal has moments on Ag, which has no U, and in our tests on such compounds the gap in r²SCAN+U was typically a third of HSE06's."]}, "run_times": {"this_property": ["r²SCAN+U single point with electric field gradients (36 atoms, 96 k-points, spin-polarised): 74 s on 16 vCPUs (AMD EPYC).", "r²SCAN+U single point (36 atoms, 96 k-points, spin-polarised): 94 s on 16 vCPUs (AMD EPYC).", "Together these used 45 vCPU-minutes."]}}